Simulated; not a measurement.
{"formula": "SnVF4", "space_group": "C2/c", "property": "Mössbauer parameters", "of": {"nucleus": "119Sn"}, "method": {"name": "r²SCAN", "program": "dft", "known_error": "In our tests its isomer shifts missed 27 measured ones by 0.12 mm/s on average, and its splittings were typically a quarter off, and too large for tin(II)."}, "notes": ["Those differ slightly, which adds to the error of any difference between the runs, and can by itself fail a check.", "The parameters are for atoms at rest. Velocities are for the γ ray of 23.87 keV. They are calculated without the U, on the structure and in the magnetic order that r²SCAN+U gave. The splitting has the sign of eQVzz, for the excited level's tabulated quadrupole moment Q of −132 mb (Stone, IAEA, INDC(NDS)-0833, 2021).", "The hyperfine field rests on the calculated magnetic order, leaves out its orbital and dipolar parts, and isn't given as a value. At Sb in Pd₂MnSb it was 15% too large (Phys. Rev. C 13, OSTI 7362589).", "The isomer shift is against CaSnO₃ or SnO₂, from the density at the nucleus by a straight line that is fitted to the measured shifts of 27 sites. How well it ranks similar crystals hasn't been tested.", "Spin–orbit coupling is left out, which can move the gradients at and beside Sn. In our tests it moved some heavy elements' by next to nothing, and Bi's in Bi₂Se₃ by over half.", "The gradients are those of the magnetic state, whose order, uneven filling of the orbitals or slight distortion can give a site a gradient or an asymmetry that the structure's symmetry forbids.", "The remaining notes are on the crystal's structure and ground state.", "In our tests on five chlorides and bromides, the gap in r²SCAN with a U was up to 1.5 eV too narrow. We have tested no fluoride, whose gap may be several eV too narrow.", "r²SCAN+U can choose the wrong magnetic order, or give one to a crystal that really has none."], "structure": {"cell": {"a": 7.306, "b": 11.229, "c": 5.229, "beta": 125.08}, "sites": [["Sn", "4e", 0, 0.1496, 0.25], ["V", "4e", 0, 0.5784, 0.25], ["F", "8f", 0.1511, 0.2871, 0.6437], ["F", "8f", 0.1977, 0.451, 0.2267]], "relaxed_in": "r²SCAN+U (U = 1 eV on V)", "starting_structure": "a calculated one from the Alexandria database"}, "values": {"sites": {"Sn": {"isomer_shift_mm_per_s": 4.3, "quadrupole_splitting_mm_per_s": -0.57, "Vzz_1e21_V_per_m2": 6.68, "asymmetry": 0.48, "Vzz_axis": "at 65° to its shortest bond (to F)", "contact_hyperfine_field_T": null}}}, "ground_state": {"method": "r²SCAN+U", "program": "dft", "energy_above_hull_meV_per_atom": 106, "magnetic_order": "antiferromagnetic"}, "notes_on_the_results": {"notes": ["At Sn the calculation gives a contact hyperfine field of size 0.1 T.", "By Löwdin's projections, Sn's valence shell holds 1.88 s and 0.96 p electrons, of which the p orbital along the axis of Vzz holds 0.27 electrons, and the two across it 0.34 each on average. These counts move charge from anions to cations, so they compare only between sites with like neighbours, and to about 0.03 electron. In our tests an imbalance of under 0.2 electron followed the gradient poorly. In a few test crystals an s electron was worth about +3.6 mm/s of shift, and a p electron −0.4."]}, "run_times": {"this_property": ["r²SCAN single point (12 atoms, 60 k-points, spin-polarised): 22 s on 4 vCPUs (AMD EPYC).", "r²SCAN single point (12 atoms, 224 k-points, spin-polarised): 17 s on 16 vCPUs (AMD EPYC).", "r²SCAN single point with electric field gradients (12 atoms, 224 k-points, spin-polarised): 24 s on 16 vCPUs (AMD EPYC).", "r²SCAN single point (12 atoms, 224 k-points, spin-polarised): 33 s on 16 vCPUs (AMD EPYC).", "Together these used 21 vCPU-minutes."]}}